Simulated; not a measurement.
{"formula": "BiBr2Cl", "space_group": "C2/m", "property": "orbital make-up of the electronic states", "method": {"name": "r²SCAN+rVV10, with Löwdin's projections of the states", "program": "our DFT code", "known_error": "In our tests on 61 crystals, our DFT code and VASP agreed within 0.05 eV on a centre and 1 point on a share nine times in ten, but another choice of orbitals often changes a share by 10 to 60% of itself, and typically moves a centre by 0.1 eV, or by 0.3 for an early metal's d and 0.7 for a metal's p."}, "notes": ["Our DFT code projects the states on free atoms' orbitals, made orthogonal by Löwdin's method, and our own script averages over energy, so counts and shares are approximate.", "A shell's centre is the mean energy of the middle 80% of its filled states, over all its element's atoms, and its marks are the means around their 10% and 90% points. Its count includes its share of the bonds, so a formally empty shell has one too.", "Energies are from the valence-band top, and states are counted down to −17 eV. A shell may have gaps between its marks, so its centre is a mean and needn't be a level. Weight in a distant band can pull a mark far out, and the centre too.", "The shares of the highest filled and the lowest empty state are means over any states that are degenerate with them. Those within 0.3 eV can differ, since a flatter band nearby can outweigh that state.", "The rest of the states lies in shells that aren't named, such as most elements' outer s, or in no orbital, as between the atoms.", "These states are calculated without spin–orbit coupling, which would split Bi 6p and Br 4p.", "The remaining notes are on the crystal's structure and ground state.", "Without spin–orbit coupling, the gap in r²SCAN+rVV10 of a compound of Pb, Bi or Po can be far wider than the real one, as it is in PbTe and Bi₂Te₃.", "With spin–orbit coupling a gap in r²SCAN+rVV10 is usually too narrow, so it needn't be nearer the real one than the gap without."], "caution": "The crystal's structure or ground state is in some doubt; see the notes after the results.", "values": {"filled_shells": {"Bi 6s": {"electrons_per_atom": 2.0, "centre_eV": -9.22, "lower_mark_eV": -12.7, "upper_mark_eV": -2.3}, "Bi 6p": {"electrons_per_atom": 1.9, "centre_eV": null, "lower_mark_eV": null, "upper_mark_eV": -2.3}, "Br 4p": {"electrons_per_atom": 5.3, "centre_eV": -1.48, "lower_mark_eV": -3.3, "upper_mark_eV": -0.4}, "Cl 3p": {"electrons_per_atom": 5.4, "centre_eV": -2.01, "lower_mark_eV": -3.6, "upper_mark_eV": -0.8}}, "shares_within_0.3_eV_of_the_valence_band_top_percent": {"Br 4p": 69, "Cl 3p": 18, "Bi 6s": 12, "the rest": 1}, "shares_within_0.3_eV_of_the_conduction_band_bottom_percent": {"Bi 6p": 69, "Br 4p": 15, "Cl 3p": 6, "the rest": 10}, "shares_of_the_highest_filled_state_percent": {"Br 4p": 77, "Cl 3p": 12, "Bi 6s": 11}, "shares_of_the_lowest_empty_state_percent": {"Bi 6p": 70, "Br 4p": 13, "Cl 3p": 5, "the rest": 11}}, "structure": {"cell": {"a": 7.15, "b": 12.079, "c": 6.732, "beta": 110.19}, "sites": [["Bi", "4g", 0, 0.1661, 0], ["Br", "8j", 0.2465, 0.1671, 0.7414], ["Cl", "4i", 0.2235, 0, 0.2469]], "relaxed_in": "r²SCAN+rVV10", "starting_structure": "a calculated one, made by putting other elements into a structure from the Materials Project or the Crystallography Open Database and relaxing it with the learned potential PET-OMat"}, "ground_state": {"method": "r²SCAN+rVV10", "program": "our DFT code", "energy_above_hull_meV_per_atom": 13, "magnetic_order": "none"}, "notes_on_the_results": {"notes": ["Part of Bi 6p lies far down, among the s bands, which pull its lower mark down to −13.5 eV, and can pull its centre too, which comes out at −4.18 eV, so neither is given as a value.", "The remaining notes are on the crystal's structure and ground state.", "Learned potentials relaxed some other structures of this formula and put them higher, and DFT didn't calculate them, so one may still be lower."]}, "run_times": {"this_property": ["Our DFT code, r²SCAN+rVV10 single point with density of states (8 atoms, 100 k-points, 900-point k-mesh for the density of states): 21 s on 16 vCPUs (Intel Xeon)."]}}